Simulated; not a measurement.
{"formula": "Y3BiO6", "space_group": "Cmc2_1", "property": "electronic permittivity and Born charges", "method": {"name": "HSE06 perturbation theory, with the ions held, on the structure from r²SCAN", "program": "dft", "known_error": "In our tests of HSE06 on 19 crystals without moments, the electronic permittivity was typically 2% from the measured one, and at worst 35% too low."}, "notes": ["The indices and the reflectance, at normal incidence, hold well below the gap and above the vibrations, and the polarisability is by Clausius and Mossotti's relation. A single permittivity is a mean over directions, and the single index and the reflectance follow from the mean electronic permittivity. The principal indices are listed lowest first, and the birefringence is their spread.", "Tensors have x along a and y in the plane of a and b, and a Born tensor is that of the atom at its site's listed position, with a row for each direction of the field. An element's sites are numbered in the structure's order.", "The values leave out spin–orbit coupling.", "The remaining notes are on the crystal's structure and ground state.", "With spin–orbit coupling a gap in r²SCAN is usually too narrow, so it needn't be nearer the real one than the gap without."], "caution": "Some of these results are doubtful; see the notes after them.", "structure": {"cell": {"a": 8.876, "b": 11.233, "c": 5.795}, "sites": [["Y", "4a", 0, 0.0999, 0], ["Y", "8b", 0.1956, 0.3942, 0.0501], ["Bi", "4a", 0, 0.3213, 0.5672], ["O", "4a", 0, 0.2788, 0.165], ["O", "4a", 0, 0.4783, 0.8132], ["O", "8b", 0.1629, 0.0196, 0.2705], ["O", "8b", 0.1678, 0.2321, 0.7713]], "relaxed_in": "r²SCAN", "starting_structure": "a calculated one from the Alexandria database"}, "values": {"electronic_permittivity": 4.47, "refractive_index": 2.11, "principal_refractive_indices": [2.053, 2.117, 2.173], "birefringence": 0.119, "reflectance_below_the_gap": 0.128, "electronic_polarisability_Å3_per_formula_unit": 18.5, "electronic_permittivity_tensor": [[4.22, 0, 0], [0, 4.48, 0], [0, 0, 4.72]], "born_charges_e": [{"site": "Y1", "mean": 3.78, "tensor": [[3.32, 0, 0], [0, 4.2, -0.12], [0, 0.09, 3.81]]}, {"site": "Y2", "mean": 3.75, "tensor": [[3.94, 0.25, 0.39], [0.03, 3.6, -0.32], [0.01, -0.15, 3.7]]}, {"site": "Bi", "mean": 3.85, "tensor": [[2.79, 0, 0], [0, 3.41, -0.11], [0, -0.12, 5.35]]}, {"site": "O1", "mean": -2.63, "tensor": [[-2.01, 0, 0], [0, -2.43, -0.63], [0, -0.34, -3.45]]}, {"site": "O2", "mean": -2.65, "tensor": [[-1.86, 0, 0], [0, -3.08, -0.81], [0, -0.87, -3.02]]}, {"site": "O3", "mean": -2.48, "tensor": [[-2.53, -0.08, -0.18], [0, -2.29, -0.06], [-0.08, -0.14, -2.63]]}, {"site": "O4", "mean": -2.43, "tensor": [[-2.53, 0.77, -0.43], [0.99, -2.36, 0.22], [-0.28, 0.12, -2.41]]}]}, "ground_state": {"method": "r²SCAN", "program": "dft", "energy_above_hull_meV_per_atom": 96, "magnetic_order": "none"}, "notes_on_the_results": {"notes": ["The structure's stability wasn't tested in HSE06. In r²SCAN a vibration at Γ is imaginary, at 67i cm⁻¹.", "The remaining notes are on the crystal's structure and ground state.", "Without spin–orbit coupling, a wide gap in r²SCAN of an oxide of Bi is typically within about 10% of the measured edge of absorption."]}, "run_times": {"this_property": ["HSE06 single point (20 atoms, 3×3×3 k-mesh): 16 s on 16 vCPUs (AMD EPYC).", "HSE06 DFPT permittivity and Born charges with their ground state (20 atoms, 3×3×3 k-mesh, further k-points of its own for the field's response): 80 s on 32 vCPUs (Intel Xeon).", "Together these used 47 vCPU-minutes."]}}